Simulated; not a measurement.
{"material": "amorphous SiO₂/largely crystalline HfO₂ with an oxide layer of 75% U and 25% Al", "family": "dipole layers between amorphous silica and largely crystalline hafnia", "design": {"dopant": "U", "codopant": "Al", "share": 25}, "added_cations_1e14_per_cm2": {"Al": 1.81, "U": 5.44}, "method": "Learned potentials made this structure. NEP89 quenched the two films, and PET-MAD relaxed them, and then, with every mass set to 25 u, melted the middle of the stack at 5000 K, held it at 3200 K for 4.5 ps, cooled it to 1400 K in 9 ps and then to 100 K, and relaxed it. r²SCAN at 500 eV (PAW, Γ point, dipole correction) then relaxed it for up to 12 steps, towards 0.12 eV/Å. Atoms tagged 0 stayed where the potentials put them, and those tagged 2 moved as one body. The undoped stacks' and crystalline oxides' values were calculated beforehand in the DFT code, with the same PAW files. A threshold shift is the vacuum step of a blank, which is the same stack with a layer of HfO₂, less this stack's.", "check_against_measurements": "This method missed its check: for six elements, differences between mean shifts were 0.32 V off, where 0.25 was allowed and predicting no change gives 0.44. That supports a large change's direction, and not its size. The other quantities are unchecked. Measured with Al alone, in other stacks: +40 mV for each 10¹⁴/cm² (Suarez-Segovia et al., IEEE Electron Device Letters), and +0.12 V for 0.56 nm of its oxide (Zheng et al., IEEE Transactions on Electron Devices, 2022). No measured shift was compared for U.", "limits": "There is no silicon channel, gate metal or fixed charge, and the layer was put at the interface by hand. The potentials have no explicit long-range electrostatics. PET-MAD's energies favour large dipoles more than r²SCAN's do, so it probably exaggerates differences between layers. The slab's free faces can set its gap. The melt's height is fixed by an assumed volume for each oxide, which the added thickness mostly repeats.", "note": "This is one small glass. Its step scatters from glass to glass by 0.6 to 1.2 V, depending on the layer, so only the mean of many is a prediction. A state's shares are as the DFT code divides it among the atoms, and another division would give other shares.", "zero_of_the_shifts": "The blank only adds HfO₂ to HfO₂, which should shift nothing, yet its vacuum step lies 0.26 ± 0.05 V from that of the stack with no layer, for an unknown cause. So the zero of these shifts is unsure by about that much, and those from the blank were mostly more negative than the measured ones. This layer's mean shift is negative from the blank and positive from the stack with no layer, so the calculation doesn't show which way it moves a threshold.", "threshold_shift_of_all_cells_V": {"mean": -0.113, "standard_error": 0.063, "cells": 118, "mean_from_the_stack_with_no_layer": 0.161}, "r2SCAN": {"vacuum_step_hafnia_less_silica_eV": -1.421, "slab_gap_eV": 1.407, "highest_filled_state_shares": {"O": 0.92, "Si": 0.0, "Hf": 0.03, "U": 0.05, "Al": 0.01}, "lowest_empty_state_shares": {"O": 0.13, "Si": 0.0, "Hf": 0.01, "U": 0.86, "Al": 0.0}, "threshold_shift_V": -0.578, "largest_force_left_eV_per_angstrom": 0.235, "dopants": {"Al": {"effective_coordination_number": 3.84, "oxygen_bond_angstrom": 1.755, "share_of_its_oxygens_on_Si": 0.25, "share_of_its_oxygens_on_Hf": 0.38}, "U": {"effective_coordination_number": 4.07, "oxygen_bond_angstrom": 1.984, "share_of_its_oxygens_on_Si": 0.0, "share_of_its_oxygens_on_Hf": 0.63}}, "Si_O_Si_bridges": 47, "oxygens_on_one_Si": 2, "O_O_bonds": 0}, "HSE06_on_that_structure": {"vacuum_step_hafnia_less_silica_eV": -1.409, "slab_gap_eV": 2.703}, "structure_from_the_learned_potentials": {"cell_angstrom": [10.5, 10.5, 30.0], "elements": "O O O O Si O O Si O O O Si O O Si O O Si O O O O O O O O O O Si O Si O Si O O Si O Si O O O O Si O Si O O Si O O Si Si Si O O Si O O O O O Si Si O Si Si O Si Si Si O O O O O O O O O O O Hf Hf O Hf Hf O O O O O O O O O O O O O Hf O Hf O Hf O O O Hf O O O O Hf O O O O O Hf O Hf O Hf Hf Hf Hf Hf Hf Hf Hf O O O Hf Hf O O Hf O O O Hf O Hf O O O O U O O O O U Al U U O O O O O O U O O O U O O Al O O", "tags": "10111101010011110011001101001001100010001001010101010111000000010100100111211111222121211122212122222212121112221111221211211111212212222222111211111111111111111111111111111", "positions_angstrom": [[1.013, 1.924, 9.775], [8.316, 8.392, 5.356], [3.616, 7.07, 17.414], [1.367, 0.447, 11.917], [1.225, 2.007, 11.381], [8.71, 4.78, 12.125], [6.318, 6.711, 5.177], [4.133, 2.629, 11.484], [1.421, 1.264, 5.431], [6.665, 0.532, 10.232], [6.534, 1.057, 5.856], [5.37, 5.598, 5.869], [4.644, 9.434, 10.196], [4.427, 5.11, 9.413], [8.953, 8.787, 11.284], [10.445, 2.716, 12.049], [9.181, 1.003, 5.497], [1.27, 0.757, 8.728], [8.861, 7.543, 16.885], [7.878, 2.286, 11.711], [0.269, 9.429, 5.632], [5.67, 9.144, 5.664], [8.311, 7.499, 12.045], [3.306, 7.443, 9.069], [2.613, 5.385, 7.472], [6.708, 5.766, 10.77], [7.86, 4.992, 8.033], [8.038, 2.604, 7.214], [5.136, 5.457, 10.826], [3.978, 0.631, 5.632], [2.709, 4.539, 6.088], [9.174, 6.187, 9.963], [3.805, 8.098, 10.479], [3.137, 3.019, 6.385], [5.168, 0.045, 7.929], [8.206, 8.943, 8.256], [1.372, 9.851, 9.513], [0.126, 0.5, 6.015], [1.202, 4.577, 5.496], [2.591, 0.856, 7.801], [2.532, 2.899, 11.58], [9.595, 8.329, 7.678], [6.825, 8.054, 5.939], [4.488, 6.891, 11.335], [2.78, 1.459, 6.3], [4.372, 1.668, 10.122], [8.992, 4.563, 5.694], [8.207, 6.071, 11.284], [10.44, 6.802, 5.703], [4.856, 4.092, 11.602], [10.389, 5.257, 6.176], [1.307, 9.54, 11.095], [3.793, 6.082, 8.313], [0.057, 8.591, 11.386], [9.288, 3.632, 9.842], [7.406, 0.727, 11.692], [3.939, 5.173, 5.2], [8.042, 10.459, 7.691], [7.034, 8.044, 7.568], [0.086, 0.824, 7.627], [4.993, 6.322, 7.27], [9.786, 8.22, 6.062], [7.77, 4.099, 6.684], [8.253, 8.785, 9.824], [9.235, 4.966, 8.903], [5.195, 0.343, 9.57], [6.305, 4.276, 6.025], [5.329, 0.082, 6.306], [9.065, 3.342, 11.446], [7.97, 1.132, 6.579], [10.423, 5.112, 7.811], [2.611, 8.627, 11.496], [7.291, 3.378, 20.806], [10.078, 6.937, 21.237], [5.844, 6.986, 24.768], [2.164, 1.706, 19.128], [1.983, 3.525, 20.9], [9.954, 3.592, 21.071], [7.146, 9.092, 19.036], [4.811, 6.944, 21.132], [8.607, 1.734, 23.006], [1.887, 8.731, 24.395], [4.473, 10.483, 23.296], [4.46, 8.746, 19.225], [9.721, 3.484, 23.295], [6.117, 5.127, 20.681], [5.885, 5.229, 22.812], [9.032, 10.412, 17.458], [0.892, 1.02, 16.467], [5.545, 1.565, 15.494], [8.286, 6.98, 24.821], [3.035, 10.482, 24.819], [3.358, 5.233, 23.007], [4.698, 10.422, 21.169], [0.594, 6.984, 24.767], [1.984, 7.118, 20.511], [5.844, 3.482, 24.77], [0.637, 8.73, 22.81], [3.035, 3.482, 24.823], [1.886, 5.232, 24.395], [8.286, 10.482, 24.819], [7.139, 8.731, 24.396], [1.586, 9.362, 18.693], [1.887, 1.73, 24.395], [7.224, 6.959, 20.413], [0.635, 5.233, 22.809], [4.035, 0.164, 17.424], [0.689, 8.69, 20.672], [7.318, 1.526, 18.883], [3.358, 1.733, 23.006], [8.609, 8.731, 23.006], [8.606, 5.233, 23.005], [4.924, 8.528, 16.893], [9.69, 3.843, 14.61], [2.167, 6.958, 13.986], [7.407, 4.915, 18.855], [8.286, 3.484, 24.822], [5.885, 1.724, 22.813], [3.585, 6.75, 19.277], [0.634, 1.723, 22.811], [3.439, 3.391, 19.42], [9.966, 10.475, 21.127], [7.138, 1.73, 24.397], [5.977, 8.766, 20.684], [3.372, 0.054, 19.52], [0.762, 5.295, 20.677], [0.886, 1.745, 20.714], [8.653, 10.435, 19.483], [4.472, 3.483, 23.299], [6.121, 1.676, 20.726], [3.035, 6.982, 24.82], [5.886, 8.73, 22.812], [0.885, 7.058, 17.165], [9.723, 10.483, 23.294], [7.138, 5.232, 24.397], [3.358, 8.732, 23.006], [0.595, 3.484, 24.765], [4.473, 6.984, 23.296], [5.845, 10.483, 24.768], [0.594, 10.482, 24.767], [2.145, 5.136, 18.944], [7.473, 0.899, 16.558], [6.47, 9.753, 16.419], [9.723, 6.983, 23.294], [10.066, 5.242, 18.922], [6.256, 7.132, 17.612], [9.908, 1.753, 19.277], [1.973, 10.427, 20.98], [0.541, 9.068, 16.939], [8.786, 1.223, 15.091], [4.647, 1.698, 19.412], [4.757, 3.483, 21.191], [4.595, 1.924, 12.791], [10.361, 2.502, 15.583], [5.326, 0.869, 13.886], [3.327, 1.521, 16.17], [8.683, 3.392, 19.063], [0.184, 8.98, 15.148], [7.233, 10.49, 21.035], [9.699, 8.601, 19.254], [8.745, 10.302, 11.763], [4.705, 7.97, 14.964], [6.58, 0.203, 12.945], [8.047, 7.195, 18.487], [3.613, 3.088, 17.35], [8.582, 2.908, 17.133], [4.722, 5.071, 19.263], [2.96, 8.55, 14.174], [2.599, 9.161, 16.124], [0.781, 3.898, 16.79], [0.908, 5.389, 17.663], [3.808, 10.363, 14.192], [2.4, 2.451, 14.859]]}, "structure_after_r2SCAN": {"cell_angstrom": [10.5, 10.5, 30.0], "elements": "O O O O Si O O Si O O O Si O O Si O O Si O O O O O O O O O O Si O Si O Si O O Si O Si O O O O Si O Si O O Si O O Si Si Si O O Si O O O O O Si Si O Si Si O Si Si Si O O O O O O O O O O O Hf Hf O Hf Hf O O O O O O O O O O O O O Hf O Hf O Hf O O O Hf O O O O Hf O O O O O Hf O Hf O Hf Hf Hf Hf Hf Hf Hf Hf O O O Hf Hf O O Hf O O O Hf O Hf O O O O U O O O O U Al U U O O O O O O U O O O U O O Al O O", "tags": "10111101010011110011001101001001100010001001010101010111000000010100100111211111222121211122212122222212121112221111221211211111212212222222111211111111111111111111111111111", "positions_angstrom": [[1.07, 1.933, 9.772], [8.316, 8.392, 5.356], [3.192, 6.038, 17.337], [1.306, 0.392, 11.877], [1.213, 1.967, 11.388], [8.673, 4.732, 12.135], [6.318, 6.711, 5.177], [4.119, 2.49, 11.651], [1.421, 1.264, 5.431], [6.72, 0.494, 10.129], [6.534, 1.057, 5.856], [5.37, 5.598, 5.869], [4.694, 9.359, 10.194], [4.392, 5.111, 9.448], [8.924, 8.745, 11.286], [10.423, 2.686, 12.0], [9.181, 1.003, 5.497], [1.27, 0.757, 8.728], [8.446, 5.995, 16.945], [7.849, 2.244, 11.659], [0.269, 9.429, 5.632], [5.67, 9.144, 5.664], [8.266, 7.469, 12.054], [3.304, 7.438, 9.054], [2.613, 5.385, 7.472], [6.648, 5.727, 10.829], [7.86, 4.992, 8.033], [8.038, 2.604, 7.214], [5.089, 5.36, 10.883], [3.978, 0.631, 5.632], [2.709, 4.539, 6.088], [9.131, 6.167, 9.984], [3.803, 8.064, 10.455], [3.137, 3.019, 6.385], [5.168, 0.045, 7.929], [8.206, 8.943, 8.256], [1.329, 9.832, 9.481], [0.126, 0.5, 6.015], [1.202, 4.577, 5.496], [2.591, 0.856, 7.801], [2.527, 2.81, 11.697], [9.595, 8.329, 7.678], [6.825, 8.054, 5.939], [4.406, 6.835, 11.395], [2.78, 1.459, 6.3], [4.381, 1.544, 10.272], [8.992, 4.563, 5.694], [8.168, 6.03, 11.305], [10.44, 6.802, 5.703], [4.839, 3.975, 11.655], [10.389, 5.257, 6.176], [1.259, 9.501, 11.052], [3.793, 6.082, 8.313], [0.031, 8.531, 11.371], [9.279, 3.626, 9.831], [7.404, 0.684, 11.614], [3.939, 5.173, 5.2], [8.042, 10.459, 7.691], [7.034, 8.044, 7.568], [0.086, 0.824, 7.627], [4.993, 6.322, 7.27], [9.786, 8.22, 6.062], [7.77, 4.099, 6.684], [8.238, 8.753, 9.824], [9.235, 4.966, 8.903], [5.217, 0.293, 9.577], [6.305, 4.276, 6.025], [5.329, 0.082, 6.306], [9.041, 3.307, 11.428], [7.97, 1.132, 6.579], [10.423, 5.112, 7.811], [2.564, 8.568, 11.416], [6.977, 2.026, 20.815], [9.786, 5.592, 21.191], [5.539, 5.631, 24.742], [1.832, 0.351, 19.13], [1.661, 2.21, 20.821], [9.635, 2.268, 21.038], [6.858, 7.7, 19.054], [4.481, 5.572, 21.071], [8.302, 0.379, 22.98], [1.582, 7.376, 24.368], [4.168, 9.128, 23.269], [4.186, 7.428, 19.234], [9.416, 2.129, 23.269], [5.727, 3.786, 20.648], [5.58, 3.874, 22.786], [8.79, 9.109, 17.477], [0.562, -0.058, 16.546], [5.439, 0.548, 15.564], [7.981, 5.625, 24.794], [2.729, 9.127, 24.793], [3.053, 3.878, 22.981], [4.384, 9.105, 21.136], [0.288, 5.629, 24.74], [1.696, 5.793, 20.429], [5.539, 2.127, 24.744], [0.331, 7.375, 22.783], [2.73, 2.127, 24.796], [1.581, 3.877, 24.368], [7.98, 9.126, 24.792], [6.834, 7.376, 24.37], [1.26, 8.1, 18.66], [1.582, 0.375, 24.368], [6.924, 5.604, 20.487], [0.33, 3.878, 22.782], [3.577, -1.295, 17.354], [0.401, 7.365, 20.634], [7.006, 0.217, 18.863], [3.052, 0.378, 22.98], [8.304, 7.376, 22.979], [8.301, 3.878, 22.978], [4.793, 7.265, 16.991], [9.202, 2.523, 14.46], [2.142, 6.305, 13.538], [7.041, 3.584, 18.912], [7.98, 2.128, 24.796], [5.58, 0.369, 22.786], [3.264, 5.436, 19.144], [0.329, 0.368, 22.784], [3.09, 2.045, 19.315], [9.656, 9.112, 21.102], [6.832, 0.375, 24.37], [5.667, 7.422, 20.687], [3.048, -1.288, 19.466], [0.48, 3.988, 20.635], [0.582, 0.384, 20.703], [8.344, 9.09, 19.47], [4.167, 2.128, 23.272], [5.762, 0.321, 20.692], [2.73, 5.627, 24.794], [5.58, 7.375, 22.786], [0.503, 5.87, 17.164], [9.418, 9.128, 23.267], [6.832, 3.877, 24.37], [3.052, 7.377, 22.979], [0.289, 2.129, 24.738], [4.168, 5.629, 23.269], [5.54, 9.128, 24.742], [0.288, 9.127, 24.74], [1.81, 3.837, 18.826], [7.092, -0.22, 16.587], [6.22, 8.578, 16.559], [9.418, 5.628, 23.267], [9.741, 3.925, 18.901], [5.918, 5.752, 17.706], [9.582, 0.402, 19.313], [1.677, 9.074, 20.974], [0.105, 7.881, 16.956], [8.444, 0.016, 15.163], [4.33, 0.353, 19.316], [4.432, 2.127, 21.129], [4.48, 1.75, 12.994], [10.024, 1.318, 15.494], [5.218, 0.457, 13.838], [2.854, 0.077, 16.07], [8.36, 2.062, 19.158], [-0.593, 7.735, 15.332], [6.912, 9.164, 21.009], [9.412, 7.279, 19.21], [8.758, 10.276, 11.753], [4.5, 6.974, 15.015], [6.492, 0.099, 12.761], [7.759, 5.772, 18.592], [3.139, 1.642, 17.253], [8.372, 1.705, 17.208], [4.366, 3.723, 19.172], [3.134, 7.754, 13.792], [2.027, 8.57, 15.365], [0.396, 2.848, 16.536], [0.541, 4.184, 17.592], [3.985, 9.549, 13.906], [2.016, 1.075, 14.75]]}, "run_times": ["melt and quench of 2 cells with the learned potential PET-MAD, 64 runs (173 atoms): 2,999 to 6,741 s each on 4 vCPUs (AMD EPYC, Intel Xeon).", "r²SCAN relaxation, 126 runs (173 atoms): 633 to 6,068 s each on 16 vCPUs (AMD EPYC, Intel Xeon).", "HSE06 single point, 4 runs (173 atoms): 687 to 966 s each on 16 vCPUs (AMD EPYC, Intel Xeon)."]}